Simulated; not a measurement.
{"title": "C₂H₅* → H* + C₂H₄(g), at two bonded surface atoms (Ga–C₂H₅ and bare As) on GaAs(111)A-2×2", "sort": "β-hydride elimination", "process": "epitaxy on GaAs from the vapour, or its doping, pretreatment or contamination", "equation": "C₂H₅* → H* + C₂H₄(g)", "surface": "GaAs(111)A-2×2: one Ga vacancy in each 2×2 unit. It is clean but for the reacting site. The site is two bonded surface atoms (Ga and As), of which the first bears C₂H₅ and the second nothing. In the equation, * marks a group on the surface.", "series": [{"series": "β-hydride elimination, as the face changes (reaction: C₂H₅* → H* + C₂H₄(g); crystal: GaAs; cover of the other sites: none; other atom's group: nothing)", "what_changes": "the face", "here": "(111)A-2×2, at two bonded surface atoms (Ga–C₂H₅ and bare As)"}, {"series": "β-hydride elimination, as the reaction changes (crystal: GaAs; face: (111)A-2×2; cover of the other sites: none; site: two bonded surface atoms; other atom's group: nothing)", "what_changes": "the reaction", "here": "C₂H₅* → H* + C₂H₄(g), at two bonded surface atoms (Ga–C₂H₅ and bare As)"}, {"series": "β-hydride elimination, as the crystal changes (reaction: C₂H₅* → H* + C₂H₄(g); face: (111)A-2×2; cover of the other sites: none; site: two bonded surface atoms; other atom's group: nothing)", "what_changes": "the crystal", "here": "GaAs, at two bonded surface atoms (Ga–C₂H₅ and bare As)"}], "method": {"slab": "The slab has 8 atomic layers, and was built at the bulk's r²SCAN+rVV10 lattice constants. Its lowest two layers are held, as is the underside's ending of H on three dangling bonds in four. The top's reconstruction and cover were chosen, and weren't tested against others. For this record DFT relaxed all but the 33 held atoms of the slab's 109 (Ga₄₅As₄₈C₂H₁₄), in a periodic cell of 13.83 by 13.83 Å at 60° (1.66 nm²) that is 27.5 Å high.", "dft": "Plane-wave PAW DFT in our DFT code, with a cutoff of 510 eV (around which the plane waves fade out), a 2×2 mesh of k-points shifted from Γ by 0.5 and 0.5 of a step, Gaussian smearing of 0.02 eV and a dipole correction. Each gas is one molecule in a box, at the same cutoff. Structures were converged on r²SCAN+rVV10's own forces, to 0.03 eV/Å unless a doubt says otherwise, by our optimiser, in which a learned potential only chooses the next point. Each energy is then a single point with a search for lower electronic states, magnetic ones included. The values in HSE06-D3(BJ), rev-vdW-DF2 and RPBE are such single points on r²SCAN+rVV10's structures, and not those methods' own minima or saddles. RPBE has no dispersion term, so can put a state that dispersion binds, as it does a large adsorbed molecule, far too high.", "search": "Paths were searched with the potential PET-MAD (PET-MAD-S 1.6, learned from r²SCAN without spin), with D3(BJ) added. From 4 choices of reacting atoms it relaxed 99 poses with the bonds half made, tried to climb from 11 of them to saddles, and drove the bonds from 10 other starts, and found 9 paths, repeats included. The choices were of these sorts: the group's β H atom goes to the Ga atom that bore the alkyl; the group's β H atom goes to a surface As atom that is bonded to its site; the group's β H atom goes to a surface Ga atom that is two bonds from its site. 3 of the lowest paths were then tried in DFT. The record gives one that runs downhill from the gas if there is one, and otherwise the lowest, preferring those without side reactions. Each saddle has a negative curvature in DFT, and was followed down on both sides. A lower path, or another reaction altogether, may exist.", "zero_point_terms": "They are harmonic, from the vibrations of 14 atoms at and around the reacting bonds, with all the others held. Each is for r²SCAN+rVV10's own states, and needn't suit a method whose value is between others."}, "known_errors": ["Too few measurements were found to check this sort of step. Against 2 barriers to ethylene's leaving from ethyl groups on Si(001), with and without Ge, with zero-point terms added and the lowest of our mechanisms for each, r²SCAN+rVV10 was off by 0.06 eV on average (3% of their mean size), and too high in 1. On the same structures the error was 0.17 eV (9%) in HSE06-D3(BJ), 0.16 eV (8%) in rev-vdW-DF2, 0.59 eV (31%) in RPBE. Both references rest on desorption peaks with an assumed prefactor, and are uncertain by about 15%.", "In 94 random steps of this kind, a second search with two to four times the tries found a path more than 0.1 eV lower, or one with no barrier, in 6, where barriers averaged 1.0 eV. Six slower ones hadn't ended, and neither search can find a mechanism that wasn't among its routes.", "On our structures, mostly of non-metals, VASP's single points repeated 133 of r²SCAN+rVV10's barriers to 0.008 eV on average (1% of their mean size), and 159 reaction energies to 0.012 eV (1%). A finer k-mesh moved such values by under 0.01 eV on average (under 1%), and by 0.17 eV at most.", "Energies are electronic ones, extrapolated to no smearing, with no zero-point, thermal or entropy terms and no spin–orbit coupling. They hold for this slab and coverage, and the slab's size wasn't varied for this case."], "reacting_bonds": {"site_and_mechanism": "the group's β H atom goes to a surface Ga atom that is two bonds from its site", "bonds_to_form": ["H106–Ga2"], "bonds_to_break": ["C104–H106"], "bonds_free_to_break_or_stay": ["Ga4–C104", "Ga4–C103"]}, "outcome": "One saddle was found on the path.", "values": [{"quantity": "barrier", "definition": "The energy of the saddle less that of the surface before the step.", "eV": {"r²SCAN+rVV10": 1.74, "HSE06-D3(BJ)": 1.88, "rev-vdW-DF2": 1.64, "RPBE": 1.74}, "agreement": "The slab's 3 methods with dispersion span 0.24 eV, or 14% of r²SCAN+rVV10's value.", "zero_point_term_to_add_eV": {"r²SCAN+rVV10": -0.17}}, {"quantity": "reverse barrier", "definition": "The energy of the saddle less that of the path's end.", "eV": {"r²SCAN+rVV10": 0.67, "HSE06-D3(BJ)": 0.75, "rev-vdW-DF2": 0.6, "RPBE": 0.61}, "agreement": "The slab's 3 methods with dispersion span 0.15 eV, or 22% of r²SCAN+rVV10's value.", "zero_point_term_to_add_eV": {"r²SCAN+rVV10": -0.04}}, {"quantity": "reaction energy", "definition": "The energy of the products apart less that of the surface before the step. It's negative where the step releases energy. The surface after was relaxed from this path's end, and may not be in its lowest form.", "eV": {"r²SCAN+rVV10": 1.52, "HSE06-D3(BJ)": 1.62, "rev-vdW-DF2": 1.38, "RPBE": 1.02}, "agreement": "The slab's 3 methods with dispersion agree on the sign, and span 0.24 eV, or 16% of r²SCAN+rVV10's value. RPBE, without dispersion, has the same sign as r²SCAN+rVV10.", "zero_point_term_to_add_eV": {"r²SCAN+rVV10": -0.19}}, {"quantity": "reaction energy before anything leaves", "definition": "The energy of the path's end less that of the surface before the step.", "eV": {"r²SCAN+rVV10": 1.07, "HSE06-D3(BJ)": 1.13, "rev-vdW-DF2": 1.04, "RPBE": 1.13}, "agreement": "The slab's 3 methods with dispersion agree on the sign, and span 0.09 eV, or 8% of r²SCAN+rVV10's value. RPBE, without dispersion, has the same sign as r²SCAN+rVV10.", "zero_point_term_to_add_eV": {"r²SCAN+rVV10": -0.13}}, {"quantity": "desorption energy of what leaves", "definition": "The energy of the products apart less that of the path's end. It includes the surface's relaxation afterwards, and no barrier to it was searched for.", "eV": {"r²SCAN+rVV10": 0.45, "HSE06-D3(BJ)": 0.5, "rev-vdW-DF2": 0.34, "RPBE": -0.11}, "agreement": "The slab's 3 methods with dispersion agree on the sign, and span 0.16 eV, or 36% of r²SCAN+rVV10's value. RPBE, without dispersion, has the opposite sign to r²SCAN+rVV10.", "zero_point_term_to_add_eV": {"r²SCAN+rVV10": -0.06}}], "rate_constants": {"about": "log₁₀ of rates in s⁻¹ over one saddle at one site, by harmonic transition-state theory. Each takes its method's energies, and r²SCAN+rVV10's quantum vibrations of the atoms that the zero-point terms cover, with those under 50 cm⁻¹ raised to that. The spread is that of the methods with dispersion. It isn't the whole error, since tunnelling, other paths, anharmonic motion and the other atoms' entropy are left out. None is given where a barrier is too low for the theory, or from a molecule that the method binds by under 3kT. They haven't been checked against measurements, and aren't rates of growth or etching.", "tables": [{"of": "From the surface before the step over the saddle.", "rates": [{"celsius": 400, "log10_per_second": {"r²SCAN+rVV10": 0.8, "HSE06-D3(BJ)": -0.2, "rev-vdW-DF2": 1.6, "RPBE": 0.8}, "spread_in_decades": 1.8}, {"celsius": 550, "log10_per_second": {"r²SCAN+rVV10": 3.0, "HSE06-D3(BJ)": 2.2, "rev-vdW-DF2": 3.6, "RPBE": 3.0}, "spread_in_decades": 1.4}, {"celsius": 700, "log10_per_second": {"r²SCAN+rVV10": 4.6, "HSE06-D3(BJ)": 3.9, "rev-vdW-DF2": 5.1, "RPBE": 4.6}, "spread_in_decades": 1.2}]}, {"of": "Backwards from the path's end over the saddle. The molecule can desorb instead, so this doesn't rank gases by how readily they react.", "rates": [{"celsius": 400, "log10_per_second": {"r²SCAN+rVV10": 7.4, "HSE06-D3(BJ)": 6.7, "rev-vdW-DF2": 7.9, "RPBE": null}, "spread_in_decades": 1.2}, {"celsius": 550, "log10_per_second": {"r²SCAN+rVV10": 8.2, "HSE06-D3(BJ)": 7.7, "rev-vdW-DF2": 8.6, "RPBE": null}, "spread_in_decades": 0.9}, {"celsius": 700, "log10_per_second": {"r²SCAN+rVV10": 8.8, "HSE06-D3(BJ)": 8.4, "rev-vdW-DF2": 9.2, "RPBE": null}, "spread_in_decades": 0.8}]}]}, "notes": ["In HSE06-D3(BJ) the total moment of 4 of the states doesn't fit the number of electrons, since levels are partly filled over the k-points. A state with a gap may lie lower in that method."], "states": {"about": "All of these are r²SCAN+rVV10's, unless a key names another method. An atom's number is its place in the cell, and a bonded neighbour is any atom within about 1.3 times the sum of the covalent radii, which at a saddle can be a mere contact. Energies count from the surface before the step, with any arriving gas far away. An imaginary wavenumber is from DFT's curvature along a direction that the optimiser's model gave, so its size is a lower limit. Stiff vibrations are the harmonic ones above 1300 cm⁻¹, of the atoms around the reacting bonds alone. A slab's gap and edges are those of the whole thin slab at its k-points, surface states and underside included, so they aren't the material's own. Those points omit Γ, so they can overstate even the slab's gap, and serve only to compare states. Where a molecule has no bound empty level, its LUMO is a state of its box. The dipole is the whole cell's, and is positive where its positive end is on top.", "in_order": [{"state": "the surface before the step", "is": "a minimum", "energy_eV": 0.0, "lengths_Å": {"H106–Ga2": 3.38, "C104–H106": 1.09, "Ga4–C104": 2.95, "Ga4–C103": 1.99}, "bonded_neighbours_Å": {"Ga2": "As12 2.40, As11 2.42, As14 2.45", "Ga4": "C103 1.99, As17 2.47, As13 2.50, As14 2.54", "C103": "H109 1.09, H108 1.10, C104 1.52, Ga4 1.99", "C104": "H107 1.09, H105 1.09, H106 1.09, C103 1.52", "H106": "C104 1.09"}, "bader_charges_e": {"Ga2": 0.64, "Ga4": 0.88, "C103": -0.33, "C104": 0.05, "H106": -0.04}, "gap_eV": {"r²SCAN+rVV10": 0.0, "HSE06-D3(BJ)": 0.0}, "dipole_e_Å": -0.07}, {"state": "the path's start", "is": "a minimum", "energy_eV": 0.0, "lengths_Å": {"H106–Ga2": 3.36, "C104–H106": 1.09, "Ga4–C104": 2.95, "Ga4–C103": 1.99}}, {"state": "the saddle", "is": "a saddle", "energy_eV": 1.74, "lengths_Å": {"H106–Ga2": 1.66, "C104–H106": 1.77, "Ga4–C104": 3.3, "Ga4–C103": 2.35}, "angles_deg": {"C104–H106–Ga2": 154}, "imaginary_wavenumber_per_cm": 629, "stiff_vibrations_per_cm": [1447, 1497, 1591, 3093, 3139, 3180, 3232], "bonded_neighbours_Å": {"Ga2": "H106 1.66, As14 2.46, As12 2.47, As11 2.48", "Ga4": "C103 2.35, As14 2.44, As17 2.46, As13 2.46", "C103": "H109 1.09, H108 1.09, C104 1.38, Ga4 2.35", "C104": "H105 1.08, H107 1.08, C103 1.38", "H106": "Ga2 1.66"}, "bader_charges_e": {"Ga2": 0.74, "Ga4": 0.75, "C103": -0.21, "C104": -0.01, "H106": -0.29}, "gap_eV": {"r²SCAN+rVV10": 0.0, "HSE06-D3(BJ)": 0.0}, "dipole_e_Å": 0.19}, {"state": "the path's end", "is": "a minimum", "energy_eV": 1.07, "lengths_Å": {"H106–Ga2": 1.57, "C104–H106": 3.28, "Ga4–C104": 2.73, "Ga4–C103": 2.67}, "stiff_vibrations_per_cm": [1366, 1465, 1637, 1871, 3123, 3133, 3203, 3229], "bonded_neighbours_Å": {"Ga2": "H106 1.57, As12 2.46, As11 2.49, As14 2.53", "Ga4": "As17 2.43, As13 2.44, As14 2.47", "C103": "H109 1.08, H108 1.08, C104 1.34", "C104": "H105 1.08, H107 1.08, C103 1.34", "H106": "Ga2 1.57"}, "bader_charges_e": {"Ga2": 0.81, "Ga4": 0.7, "C103": -0.09, "C104": -0.07, "H106": -0.39}, "gap_eV": {"r²SCAN+rVV10": 0.0, "HSE06-D3(BJ)": 0.0}, "dipole_e_Å": 0.1}, {"state": "the surface after the step", "is": "a minimum", "lengths_Å": {"H106–Ga2": 1.56}, "stiff_vibrations_per_cm": [1901], "bonded_neighbours_Å": {"Ga2": "H106 1.56, As12 2.47, As11 2.49, As14 2.53", "Ga4": "As17 2.40, As13 2.42, As14 2.46", "H106": "Ga2 1.56"}, "bader_charges_e": {"Ga2": 0.82, "Ga4": 0.64, "H106": -0.38}, "gap_eV": {"r²SCAN+rVV10": 0.0, "HSE06-D3(BJ)": 0.0}, "dipole_e_Å": -0.18}, {"state": "the leaving gas", "is": "a molecule of C₂H₄", "stiff_vibrations_per_cm": [1384, 1472, 1684, 3123, 3139, 3196, 3225], "bonded_neighbours_Å": {"C103": "H109 1.08, H108 1.08, C104 1.32", "C104": "H107 1.08, H105 1.08, C103 1.32"}, "bader_charges_e": {"C103": -0.03, "C104": -0.03}, "homo_lumo_gap_eV": {"r²SCAN+rVV10": 6.24, "HSE06-D3(BJ)": 7.1}}]}, "structures": {"about": "Positions in Å of the reacting groups and the atoms that hold them, with the vacuum along +z. The slab is periodic in its plane, so two bonded atoms may be printed a cell apart. The minima and saddles are r²SCAN+rVV10's.", "the path's start": "Ga2 5.67 1.89 17.46; Ga4 9.33 3.98 18.15; As11 7.19 0.01 17.42; As12 3.29 2.21 17.41; As13 10.23 1.78 17.39; As14 6.94 3.98 17.30; As17 10.24 6.15 17.38; C103 9.14 3.96 20.13; C104 8.37 2.76 20.65; H105 8.28 2.77 21.74; H106 7.36 2.72 20.24; H107 8.86 1.82 20.38; H108 10.15 4.00 20.55; H109 8.65 4.90 20.41", "the saddle": "Ga2 5.83 1.96 17.95; Ga4 9.21 3.95 17.80; As11 7.21 -0.02 17.39; As12 3.42 2.21 17.48; As13 10.22 1.74 17.40; As14 6.87 4.03 17.12; As17 10.22 6.16 17.46; C103 8.71 3.77 20.09; C104 7.67 2.99 20.55; H105 6.79 3.45 20.98; H106 6.45 2.33 19.45; H107 7.84 1.96 20.83; H108 9.71 3.35 20.15; H109 8.63 4.85 20.18", "the path's end": "Ga2 5.71 1.90 18.12; Ga4 9.34 4.01 17.65; As11 7.17 0.02 17.40; As12 3.37 2.20 17.38; As13 10.24 1.75 17.40; As14 6.90 3.97 17.29; As17 10.26 6.24 17.40; C103 9.79 4.20 20.27; C104 8.60 3.58 20.24; H105 7.68 4.12 20.40; H106 5.77 2.01 19.68; H107 8.51 2.51 20.09; H108 10.72 3.66 20.15; H109 9.86 5.26 20.46"}, "run_times": ["relaxations with the learned potential PET-MAD and D3(BJ) (109 atoms): 38 s on 8 vCPUs (AMD EPYC).", "search for the step's paths with the learned potential PET-MAD and D3(BJ) (109 atoms): 1,291 s on 16 vCPUs (AMD EPYC).", "r²SCAN+rVV10 relaxation in our DFT code, with the learned potential PET-MAD choosing the steps, 2 runs (103 to 109 atoms): 576 to 676 s each on 32 vCPUs (Intel Xeon).", "r²SCAN+rVV10 single point in our DFT code, with a search for lower electronic states, 5 runs (103 to 109 atoms): 207 to 622 s each on 32 vCPUs (AMD EPYC, Intel Xeon).", "r²SCAN+rVV10 search for saddles and their ends in our DFT code, with the learned potential PET-MAD choosing the steps (109 atoms): 4,351 s on 32 vCPUs (AMD EPYC).", "r²SCAN+rVV10 relaxation of a molecule in our DFT code, with the learned potential PET-MAD choosing the steps (6 atoms): 31 s on 8 vCPUs (AMD EPYC 9755).", "r²SCAN+rVV10 single point of a molecule in our DFT code, with a search for lower electronic states (6 atoms): 72 s on 8 vCPUs (Intel Xeon).", "rev-vdW-DF2 single point of a molecule in our DFT code, with a search for lower electronic states (6 atoms): 24 s on 8 vCPUs (AMD EPYC 9755).", "RPBE single point of a molecule in our DFT code, with a search for lower electronic states (6 atoms): 10 s on 8 vCPUs (AMD EPYC 9755).", "HSE06-D3(BJ) single point of a molecule in our DFT code, with a search for lower electronic states (6 atoms): 19 s on 8 vCPUs (AMD EPYC 9755).", "rev-vdW-DF2 single point in our DFT code, with a search for lower electronic states (109 atoms): 292 s on 32 vCPUs (AMD EPYC 9755).", "RPBE single point in our DFT code, with a search for lower electronic states (109 atoms): 257 s on 32 vCPUs (Intel Xeon).", "HSE06-D3(BJ) single point in our DFT code, with a search for lower electronic states (109 atoms): 907 s on 60 vCPUs (Intel Xeon).", "rev-vdW-DF2 single points on 3 structures in our DFT code, with a search for lower electronic states (109 atoms): 958 s on 32 vCPUs (AMD EPYC 9755).", "RPBE single points on 3 structures in our DFT code, with a search for lower electronic states (109 atoms): 536 s on 32 vCPUs (AMD EPYC).", "HSE06-D3(BJ) single points on 3 structures in our DFT code, with a search for lower electronic states (109 atoms): 5,286 s on 60 vCPUs (Intel Xeon).", "r²SCAN+rVV10 force constants by finite differences in our DFT code, 4 runs (103 to 109 atoms): 3,093 to 8,841 s each on 32 vCPUs (AMD EPYC 9755, Intel Xeon).", "r²SCAN+rVV10 force constants by finite differences in our DFT code (6 atoms): 135 s on 8 vCPUs (AMD EPYC 9755)."]}